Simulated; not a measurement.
{"formula": "Ti2CoGa", "space_group": "P4/mmm", "property": "magnetic ground state among collinear orders", "method": {"name": "r²SCAN", "program": "dft", "known_error": "On metals of V to Ni other than oxides and halides in our tests, it told rightly whether a magnet has a net moment or is an antiferromagnet in 82 of 96, made strong magnets' net moments 14% too large on average, and gave moments to 13 of 22 that have no magnetic order. Its competing phases and elements may have used any of our builds. Put on one zero, their energies agreed within 0.13 meV per atom in nine of ten, but about one magnetic run in fifty ended in another state."}, "notes": ["The moments are spins alone, and a site's is that within a sphere whose radius is about 0.4 of its atom's shortest bond.", "The polarisation is averaged over about 0.1 eV.", "Moments that are too large can reverse the polarisation's sign, as they do in iron.", "r²SCAN puts the magnetic metals Cr, Fe and Co too low in energy beside many of their compounds, so one that has been made can seem unstable, most of all where that element is among its competing phases.", "In our tests r²SCAN made most magnetic metals' net moments too large, a few by over half. A weak moment can be several times too large, and even a large one may not be real."], "caution": "Some of these results are doubtful; see the notes after them.", "structure": {"cell": {"a": 3.07, "c": 6.175}, "sites": [["Ti", "2g", 0, 0, 0.2337], ["Co", "1c", 0.5, 0.5, 0], ["Ga", "1d", 0.5, 0.5, 0.5]], "relaxed_in": "r²SCAN", "starting_structure": "a calculated one from the Alexandria database"}, "values": {"magnetic_order": "ferromagnetic", "kind_of_order_is_decided_in_this_method": false, "net_moment_μB_per_formula_unit": 2.08, "magnetisation_T": 0.42, "site_moments_μB": {"Ti": 0.2, "Co": 1.66}, "spin_polarisation_at_fermi_level_percent": 50, "list_of_orders": [{"order": "parallel spins", "energy_meV_per_magnetic_atom": 0}, {"order": "spins opposed in 1/4 of the Co–Co pairs at 3.07 Å, half at 4.34 Å and half at 6.17 Å", "energy_meV_per_magnetic_atom": 4.7}, {"order": "spins opposed in half of the Co–Co pairs at 3.07 Å, half at 4.34 Å and none at 6.17 Å", "energy_meV_per_magnetic_atom": 11.6}, {"order": "spins opposed in none of the Co–Co pairs at 3.07 Å, none at 4.34 Å and all at 6.17 Å", "energy_meV_per_magnetic_atom": 12.5}, {"order": "spins opposed in all of the Co–Co pairs at 3.07 Å, none at 4.34 Å and all at 6.17 Å", "energy_meV_per_magnetic_atom": 34}]}, "ground_state": {"method": "r²SCAN", "program": "dft", "energy_above_hull_meV_per_atom": 49}, "notes_on_the_results": {"notes": ["By their coarse meshes of k-points, the list's energies can be several meV off.", "The crystal's relaxation moved far from the starting structure.", "The magnetic order is undecided, since the lowest states are too close to rank with confidence. One of them has opposed spins and no net moment, and the values are for another.", "This is the lowest state found from 13 collinear starts. The list's distances and energies, per Co, are from rougher runs with fewer k-points, on the structure relaxed from parallel spins. With the two compared states relaxed and with the full k-points, the best other state lies within 0.1 meV per Co of it. The list leaves out further states, from +19.1 up."]}}